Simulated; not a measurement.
{"formula": "ErFeO3", "space_group": "Pnma", "property": "the electronic and static permittivities, Born charges and optical vibrations at Γ", "method": {"name": "the dielectric response, starting from the crystal as relaxed in r²SCAN0", "program": "our DFT code", "run_in": "r²SCAN, with HSE06's ε∞", "as_run": ["A magnet's response isn't set up here in r²SCAN0, so the crystal was relaxed again in r²SCAN. Its cell is then 1.0% larger, and its gap on the k-mesh is 1.70 eV."], "in_general": "Perturbation theory gives the electronic permittivity and, except in most magnets, the Born charges. Where it can't take the ground state's functional, another stands in. Harmonic vibrations give the ions' part. Against measurements, r²SCAN's electronic permittivity was typically 5% off (HSE06's 2%), at worst 31% high or 66% low, and the top frequency 3%. Across 120 crystals, r²SCAN's static permittivity was typically 4% off below 20, and 21% above. Our DFT code gives the electrons' response and force constants. A repeat uses VASP. Our own scripts take slopes where runs give only forces or Berry phases, impose symmetry and sum rules, find the modes, and apply Gonze and Lee's formulas.", "caveats": ["Our DFT code calculated the vibrations at Γ and the Born charges in r²SCAN, from the forces and the Berry phases with atoms moved, for the relaxed crystal, in its magnetic order. Perturbation theory here doesn't take that functional with spin, so the electronic permittivity is HSE06's, on the same structure. In our tests HSE06's electronic permittivity was 5% below the measured one in MnO, and 7 to 25% below PBEsol+U's in four oxides.", "Our PAW files hold the 4f electrons of Er in the core, as those of a trivalent ion, so its 4f moments and levels are left out unless a method treats that shell by name."]}, "notes": ["A magnet's response isn't set up here in r²SCAN0, so the crystal was relaxed again in r²SCAN. Its cell is then 1.0% larger, and its gap on the k-mesh is 1.70 eV.", "Our DFT code calculated the vibrations at Γ and the Born charges in r²SCAN, from the forces and the Berry phases with atoms moved, for the relaxed crystal, in its magnetic order. Perturbation theory here doesn't take that functional with spin, so the electronic permittivity is HSE06's, on the same structure. In our tests HSE06's electronic permittivity was 5% below the measured one in MnO, and 7 to 25% below PBEsol+U's in four oxides."], "values": {"electronic_permittivity": "4.95 (in HSE06, on the structure from r²SCAN)", "static_permittivity": 28.1, "refractive_index": "2.225 (in HSE06, on the structure from r²SCAN)", "birefringence": "0.057 (in HSE06, on the structure from r²SCAN)", "lowest_optical_vibration_at_Γ_in_cm⁻¹": "73 (in r²SCAN)", "highest_vibration_at_Γ_without_the_longitudinal_shift_in_cm⁻¹": "630 (in r²SCAN)", "highest_vibration_at_Γ_with_the_longitudinal_shift_in_cm⁻¹": 693}, "structure": {"cell": {"a": 5.536, "b": 7.54, "c": 5.206}, "sites": [["Er", "4c", 0.0705, 0.25, 0.4797], ["Fe", "4a", 0, 0, 0], ["O", "4c", 0.4566, 0.25, 0.617], ["O", "8d", 0.1945, 0.56, 0.6915]], "relaxed_in": "r²SCAN0", "starting_structure": "a measured one from the Crystallography Open Database"}, "notes_on_the_results": {"notes": ["Electronic permittivity ε∞, with the ions held: 5.08 along a, 4.83 along b and 4.94 along c, with a mean of 4.95. Well below the gap and above the vibrations, the mean gives a refractive index of 2.225, and the birefringence is 0.057.", "Born charges in e, as means over directions: Er +3.82, Fe +4.31, O1 −2.72 (principal values −3.37, −2.82 and −1.97), O2 −2.70 (principal values −3.55, −2.40 and −2.16).", "Static permittivity, with the ions free and the cell held: 26.5 along a, 30.2 along b and 27.5 along c, with a mean of 28.1. Of the 23.1 that the ions add to the mean, 3.53 comes from the vibration at 150 cm⁻¹ (kinetic energy 52% O, 29% Er and 18% Fe), 3.50 from that at 239 cm⁻¹ (67% Fe and 30% O) and 3.36 from that at 233 cm⁻¹ (58% O and 37% Fe). The lowest vibration that adds 0.1 or more is at 109 cm⁻¹ (79% Er and 19% Fe), and adds 0.13. The polar vibrations' mean frequency, weighted by what each adds and taken over inverse squares, is 220 cm⁻¹.", "Optical vibrations at Γ, without the longitudinal shift, run from 73 to 630 cm⁻¹, and number 57. The lowest one's kinetic energy is 78% Er and 13% O, and the highest one's 100% O. With the field that a long polar wave brings, the highest frequency in any direction is 693 cm⁻¹, and that vibration's kinetic energy is 81% O and 15% Fe.", "For comparison, the crystal was relaxed again and calculated wholly in PBEsol, with a U of 3.5 eV on Fe. Its volume there is 0.2% smaller. That gives a mean electronic permittivity of 6.38 and a static one of 26.7, with the lowest vibration at 70 cm⁻¹."]}, "run_times": {"this_calculation": ["Our DFT code, r²SCAN single point (20 atoms, 54 k-points, spin-polarised): 41 s on 4 vCPUs (Intel Xeon).", "Our DFT code, r²SCAN single point (20 atoms, 200 k-points, spin-polarised): 37 s on 16 vCPUs (Intel Xeon).", "Our DFT code, r²SCAN relaxation (20 atoms, 54 k-points, spin-polarised, 7 steps): 68 s on 16 vCPUs (Intel Xeon).", "Our DFT code, r²SCAN single point with band energies, 2 runs (20 atoms, 200 k-points, spin-polarised): 58 s (bands at 101 k-points) and 64 s (bands at 10 k-points) on 16 vCPUs (Intel Xeon).", "Our DFT code, r²SCAN finite-difference Γ-point phonons with their ground state (20 atoms, 72 k-points, spin-polarised): 12 min on 16 vCPUs (Intel Xeon).", "Our DFT code, r²SCAN single point with Berry-phase polarisation, 18 runs (20 atoms, 144 k-points, spin-polarised): 82 s to 4.0 min each on 16 vCPUs, summing to 44 min.", "Our DFT code, HSE06 single point (20 atoms, 24 k-points, spin-polarised): 2.0 min on 16 vCPUs (AMD EPYC).", "Our DFT code, HSE06 DFPT permittivity and Born charges with their ground state (20 atoms, 24 k-points, spin-polarised): 8.5 min on 32 vCPUs (Intel Xeon).", "Our DFT code, PBEsol+U single point (20 atoms, 54 k-points, spin-polarised): 28 s on 4 vCPUs (Intel Xeon).", "Our DFT code, PBEsol+U single point (20 atoms, 200 k-points, spin-polarised): 49 s on 16 vCPUs (Intel Xeon).", "Our DFT code, PBEsol+U relaxation (20 atoms, 54 k-points, spin-polarised, 6 steps): 45 s on 16 vCPUs (Intel Xeon).", "Our DFT code, PBEsol+U single point with band energies, 2 runs (20 atoms, 200 k-points, spin-polarised): 27 s (bands at 10 k-points) and 59 s (bands at 101 k-points) on 16 vCPUs.", "Our DFT code, PBEsol+U DFPT Γ-point phonons, permittivity and Born charges with their ground state (20 atoms, 72 k-points, 288-point k-mesh for the field's response in a reduced basis, spin-polarised): 30 min on 16 vCPUs (Intel Xeon).", "Together these used 30 vCPU-hours."]}}